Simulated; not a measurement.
{"formula": "YCl3", "space_group": "C2/m", "property": "effective masses", "method": {"name": "r²SCAN+rVV10 without spin–orbit coupling or phonons, as the bare bands' conductivity masses, averaged over each edge's carriers at 300 K", "program": "The DFT code and BoltzTraP2 26.3.1", "known_error": "In our tests against HSE06 with spin–orbit coupling, r²SCAN's mean masses were 8% off for the electrons of 12 semiconductors and 13% off for the holes of nine, which were mostly too light."}, "notes": ["The layers lie in the ab plane.", "A carrier's mass is the harmonic mean over directions.", "The distance to the next band is the least at one k-point, among the states within 0.1 eV of the edge.", "Coordinates of k are in the reciprocal axes of the conventional cell.", "The remaining notes are on the crystal's structure and ground state.", "A real form can lie above another if it is made at high pressure or temperature. DFT can also misrank two forms, as r²SCAN puts rutile above anatase, and hcp Co above bcc.", "The gap of a halide in r²SCAN+rVV10 is typically 25 to 35% too narrow, by our tests."], "structure": {"cell": {"a": 6.855, "b": 11.826, "c": 6.332, "beta": 110.98}, "sites": [["Y", "4g", 0, 0.1663, 0], ["Cl", "4i", 0.22, 0, 0.2527], ["Cl", "8j", 0.2408, 0.178, 0.755]], "relaxed_in": "r²SCAN+rVV10", "starting_structure": "a measured one from the Crystallography Open Database"}, "values": {"electron_mass_mₑ": 1.5, "electron_masses_by_direction_mₑ": {"along b": 1.2, "at 10° from [101]": 1.4, "at 14° from [10−1]": 2.1}, "electron_mass_within_layers_mₑ": 1.4, "electron_density_of_states_mass_mₑ": 2.1, "effective_density_of_conduction_states_at_300_K_per_cm3": 7.6e+19, "conduction_bottom_at": "zone-boundary point k = (0, 1, 0)", "distance_to_the_next_conduction_band_eV": 0.06, "hole_mass_mₑ": 2.0, "hole_masses_by_direction_mₑ": {"normal to the ab plane": 0.94, "along a": 4.6, "along b": 5.6}, "hole_mass_within_layers_mₑ": 5.0, "hole_density_of_states_mass_mₑ": 3.0, "effective_density_of_valence_states_at_300_K_per_cm3": 1.3e+20, "valence_top_at": "Γ", "distance_to_the_next_valence_band_eV": 0.19}, "ground_state": {"method": "r²SCAN+rVV10", "program": "dft", "energy_above_hull_meV_per_atom": 29, "magnetic_order": "none"}, "notes_on_the_results": {"notes": ["The remaining notes are on the crystal's structure and ground state.", "The crystal lies 29 meV per atom above another structure of this formula, one from our own calculations in space group Cmcm."]}, "run_times": {"this_property": ["r²SCAN+rVV10 single point with band energies, 5 runs (8 atoms, 36 k-points): from 6 s (bands at 76 k-points) to 15 s (bands at 320 k-points) on 16 vCPUs (AMD EPYC), summing to 56 s.", "BoltzTraP2, band interpolation and Boltzmann transport (8 atoms, 9 bands, 599 irreducible k-points): 9 s on 4 vCPUs (AMD EPYC).", "Together these used 16 vCPU-minutes."]}}